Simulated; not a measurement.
{"formula": "Zr2Ni4GaSb", "space_group": "P-3m1", "property": "optical response and colour of a metal", "method": {"name": "r²SCAN", "program": "dft", "known_error": "In our tests on 21 metals, its reflectance near 633 nm missed the measured one by 4 percentage points in the median, but by 19 to 28 in copper, TiN and AuAl₂, and in an earlier test by 38 in VN."}, "notes": ["The spectrum is that of independent particles, without local fields or spin–orbit coupling. The free electrons' damping isn't calculated, but taken as 0.1 eV. The transitions between bands are smeared by 0.1 eV, and their lifetimes, which would smooth peaks and dips, are left out.", "A reflectance is a flat surface's at normal incidence, and the colour is that of its mirror reflection in daylight. They and ε are means over polarisations. The film is free-standing and has that mean ε, and the sunlight is AM1.5G. The sphere is far smaller than the wavelength, and a value for a range is a mean over photon energy.", "The lowest plasmon is taken as the first energy at which ε₁ rises through zero with an ε₂ under 2, or under 5 if that zero is sharp. The strongest peak of energy loss can lie far higher. Over 8 eV ε₁ often grazes zero, so the plasmon can be many eV wide, and another zero could have counted. Its energy hasn't been tested against measurement."], "values": {"unscreened_plasma_energy_of_free_electrons_eV": 3.57, "least_unscreened_plasma_energy_over_polarisations_eV": 1.79, "polarisation_of_plasmon_and_onset": "across c", "lowest_plasmon_eV": 15.72, "interband_onset_eV": null, "reflectance_percent": {"450 nm": 51, "550 nm": 48, "633 nm": 45, "650 nm": 45}, "permittivity_at_633_nm": {"ε1": 12, "ε2": 16}, "interband_ε2": {"0.5 eV": 30, "0.75 eV": 22, "1 eV": 28, "1.25 eV": 18, "1.5 eV": 13, "2 eV": 16, "3 eV": 17, "5 eV": 12}, "colour_CIELAB": {"L*": 75, "a*": -1, "b*": -3, "C*": 3}, "sunlight_absorbed_by_an_opaque_piece_percent": 50, "daylight_through_a_10_nm_film_percent": 23, "width_of_hyperbolic_range_eV": 0.13, "absorption_of_a_small_sphere_in_water_um2_per_um3": {"400 to 700 nm": 11, "700 to 1350 nm": 5.4}, "mean_interband_ε2_from_800_to_2500_nm": 22}, "structure": {"cell": {"a": 4.131, "c": 8.188}, "sites": [["Zr", "2d", "1/3", "2/3", 0.2412], ["Ni", "2d", "1/3", "2/3", 0.6011], ["Ni", "2d", "1/3", "2/3", 0.92], ["Ga", "1a", 0, 0, 0], ["Sb", "1b", 0, 0, 0.5]], "relaxed_in": "r²SCAN", "starting_structure": "a calculated one from the Open Quantum Materials Database"}, "ground_state": {"method": "r²SCAN", "program": "dft", "energy_above_hull_meV_per_atom": 24, "magnetic_order": "none"}, "notes_on_the_results": {"notes": ["The free electrons' plasma energy is 3.57 eV (4.2 across c and 1.8 along c). The plasmon is given for light polarised across c, where the crystal conducts best. That polarisation's ε₁ first rises through zero at 0.78 eV, but with an ε₂ of 24 that is too damped to count as a plasmon. The lowest zero that is sharp, or has little loss, is the plasmon at 15.72 eV.", "Up to 8 eV, the mean ε₂ of the transitions between bands has local peaks of 34 at 0.6 eV, 30 at 1.0 eV and 21 at 2.6 eV. For light polarised across c, the ε₂ of the transitions between bands is already over 1 at 0.3 eV, the lowest energy that is looked at, so no onset is given. A clear window, in which it stays under 1 just above the plasmon, is looked for only where the plasmon lies under 5 eV.", "At 633 nm, depending on the polarisation, it reflects 44% across c and 47% along c, a contrast of 3 points.", "The absorption of a small sphere of it in water has no strong, clear peak between 0.5 and 5 eV, but rises to 43 μm² per μm³ by 5 eV. The sphere's plasmon needs ε₁ near −3.5 and a small ε₂.", "From 0.31 eV to 0.44 eV the crystal is hyperbolic: ε₁ is negative for one polarisation and positive for another, and in both larger in size than ε₂. The loss matters least at 0.38 eV, where ε is −71 + 47i across c and 32 + 23i along c. Its lower end is set by the positive ε₁, and just beyond it ε is 18 + 20i along c. Its upper end is set by the negative ε₁, and just beyond it ε is −40 + 41i across c."]}, "run_times": {"this_property": ["r²SCAN single point with independent-particle optics (8 atoms, 576 k-points, 131 bands, k·p interpolation between the k-points): 99 s on 4 vCPUs (AMD EPYC)."]}}